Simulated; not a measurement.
{"formula": "Ca3Ag2Au", "space_group": "Cmmm", "property": "plasma frequency and Fermi velocity", "method": {"name": "r²SCAN", "program": "The DFT code and BoltzTraP2 26.3.1", "known_error": "In our tests on 28 metals, its plasma frequencies missed the measured ones by 13% in the median and were mostly too high, most of all in the magnets Fe and FeSn, at 1.7 and 2.6 times the measured."}, "notes": ["BoltzTraP2 interpolated the bands from 4454 irreducible k-points. The sums over the Fermi surface are at 300 K, without spin–orbit coupling. The plasma frequency is Drude's, unscreened. All electrons are taken to have one mean free path λ, which isn't calculated. Correlations that make electrons heavier are left out."], "values": {"plasma_frequency_eV": 6.03, "rms_fermi_velocity_1e5_m_per_s": 6.73, "resistivity_times_mean_free_path_1e-16_ohm_m2": 10.2, "lowest_plasma_frequency_eV": 5.82, "highest_plasma_frequency_eV": 6.28, "resistivity_times_mean_free_path_along_best_axis_1e-16_ohm_m2": 9.68, "resistivity_times_mean_free_path_along_worst_axis_1e-16_ohm_m2": 10.4}, "structure": {"cell": {"a": 5.171, "b": 15.603, "c": 3.644}, "sites": [["Ca", "2a", 0, 0, 0], ["Ca", "4i", 0, 0.3391, 0], ["Ag", "4j", 0, 0.1737, 0.5], ["Au", "2c", 0.5, 0, 0.5]], "relaxed_in": "r²SCAN", "starting_structure": "a calculated one from the Alexandria database"}, "ground_state": {"method": "r²SCAN", "program": "dft", "energy_above_hull_meV_per_atom": 31, "magnetic_order": "none"}, "notes_on_the_results": {"notes": ["The plasma frequency is 6.28 eV along a, 5.99 along b and 5.82 along c, with a root mean square of 6.03. On their own k-mesh, these sums have 0.75 states per eV and atom at the Fermi level.", "The resistivity times λ is 9.68 × 10⁻¹⁶ Ω m² along a, 10.4 along c and 10.4 along b, with a harmonic mean of 10.2."]}, "run_times": {"this_property": ["r²SCAN single point with band energies (6 atoms, 320 k-points, bands at 100 k-points): 20 s on 4 vCPUs (AMD EPYC).", "r²SCAN single point with band energies, 10 runs (6 atoms, 320 k-points): from 7 s (bands at 602 k-points) to 17 s (bands at 1,485 k-points) on 16 vCPUs (AMD EPYC), summing to 1.9 min.", "BoltzTraP2, band interpolation and Boltzmann transport, 4 runs (6 atoms, 5 bands): from 12 s (100 irreducible k-points) to 19 s (1,573 irreducible k-points) on 4 vCPUs (AMD EPYC), summing to 62 s.", "BoltzTraP2, band interpolation and Boltzmann transport (6 atoms, 5 bands, 4,454 irreducible k-points): 95 s on 32 vCPUs (AMD EPYC).", "Together these used 87 vCPU-minutes."]}}